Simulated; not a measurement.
{"formula": "CaScOsO6", "space_group": "P-31c", "property": "Mössbauer parameters", "of": {"nucleus": "189Os"}, "method": {"name": "r²SCAN", "program": "dft", "known_error": "These runs use the DFT code's usual PAW data, as the ground state did."}, "notes": ["The parameters are for atoms at rest. Velocities are for the γ ray of 36.2 keV. The coupling is eQVzz, for the ground level's tabulated quadrupole moment Q of +860 mb (Stone, IAEA, INDC(NDS)-0833, 2021).", "The hyperfine field rests on the calculated magnetic order, leaves out its orbital and dipolar parts, which can be as large, and isn't given as a value. It has hardly been tested at this nucleus, and may be several times off.", "The isomer shift is against a source of ¹⁸⁹Ir, from the density at the nucleus by a straight line that is fitted to the measured shifts of 5 sites. So few sites, none of them in an alloy, make the known error itself unsure, and three of them are complex ions, which we calculated in salts of our own choice. We haven't compared this nucleus's calculated couplings with measured ones.", "Spin–orbit coupling is left out, which can move the gradients at and beside Os. In our tests it moved some heavy elements' by next to nothing, and Bi's in Bi₂Se₃ by over half.", "The gradients are those of the magnetic state, whose order, uneven filling of the orbitals or slight distortion can give a site a gradient or an asymmetry that the structure's symmetry forbids.", "The gradient at Os depends on how its open d shell is filled, which spin–orbit coupling, left out here, can change. In our tests on four salts of Fe with nearly degenerate d orbitals, the splittings were mostly 1.6 to 3 times too large.", "The remaining notes are on the crystal's structure and ground state.", "Without a U, r²SCAN can turn an insulating oxide or halide with moments into a metal.", "The magnetic orders were compared without spin–orbit coupling, which is strong on Os, and can change which is lowest.", "r²SCAN can give a metal moments that are too large, or that the real one lacks, and can choose the wrong order."], "caution": "The crystal's structure or ground state is in some doubt; see the notes after the results.", "structure": {"cell": {"a": 5.255, "c": 9.815}, "sites": [["Ca", "2b", 0, 0, 0], ["Sc", "2c", "1/3", "2/3", 0.25], ["Os", "2d", "2/3", "1/3", 0.25], ["O", "12i", 0.0298, 0.3783, 0.6423]], "relaxed_in": "r²SCAN", "starting_structure": "a calculated one from the Alexandria database"}, "values": {"sites": {"Os": {"isomer_shift_mm_per_s": -1.79, "quadrupole_coupling_mm_per_s": 5.65, "Vzz_1e21_V_per_m2": 7.93, "asymmetry": 0, "Vzz_axis": "along c", "contact_hyperfine_field_T": null}}}, "ground_state": {"method": "r²SCAN", "program": "dft", "energy_above_hull_meV_per_atom": 42, "magnetic_order": "ferromagnetic"}, "notes_on_the_results": {"notes": ["At Os the calculation gives a contact hyperfine field of −44.8 T, counted as positive along the crystal's net spin moment.", "By Löwdin's projections in the DFT code, Os's d orbitals hold 5.46 electrons, and dxy + dx²−y² − (dxz + dyz)/2 − dz² is +0.04, with z along the axis of Vzz. These counts move charge from anions to cations, so they compare only between sites with like neighbours, and to about 0.03 electron. A positive imbalance makes Vzz more positive, but uneven p orbitals, which aren't counted, often outweigh it.", "The remaining notes are on the crystal's structure and ground state.", "The Os ions lie on a symmetry axis and, by a rough count from the net moment, may have their d level partly filled. Uniform strains that split it led to no clearly lower state, but no run started from a Jahn–Teller distortion that alternates from ion to ion. So r²SCAN could have missed a gap that needs such a distortion, or an order of the orbitals or charges."]}, "run_times": {"this_property": ["r²SCAN single point with electric field gradients (18 atoms, 1,008 k-points, spin-polarised): 4.6 min on 4 vCPUs (Intel Xeon).", "r²SCAN single point with electric field gradients on a coarser k-mesh as a check (18 atoms, 500 k-points, spin-polarised): 79 s on 4 vCPUs (Intel Xeon).", "r²SCAN single point (18 atoms, 600 k-points, spin-polarised): 42 s on 16 vCPUs (Intel Xeon).", "Together these used 35 vCPU-minutes."]}}